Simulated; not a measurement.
{"formula": "SrCoN3", "space_group": "C2/m", "property": "refractive index and optical absorption", "method": {"name": "r²SCAN by independent particles, moved to HSE06's gap, without excitons, local fields, phonons or spin–orbit coupling", "program": "dft", "known_error": "We have no test on magnets, and in our tests on 54 other crystals with direct gaps over 1.2 eV, it missed the refractive index measured below the gap by 3% on average."}, "notes": ["HSE06 can open a false gap in a magnetic chalcogenide, pnictide or intermetallic compound of V, Cr, Fe, Co or Ni that is really a metal, or make a real gap far too wide: in one of our tests three times the measured one.", "The onsets share the error of HSE06's gap. In our tests on 44 magnetic insulators of 3d metals, HSE06 missed the measured gap, mostly an edge of absorption, by 0.7 eV on average, and was usually too wide.", "The remaining notes are on the crystal's structure and ground state.", "r²SCAN can choose the wrong magnetic order, or give one to a crystal that really has none."], "caution": "Some of these results are doubtful; see the notes after them.", "structure": {"cell": {"a": 11.33, "b": 4.002, "c": 7.525, "beta": 103.29}, "sites": [["Sr", "4i", 0.1776, 0, 0.2886], ["Co", "4i", 0.4613, 0, 0.3533], ["N", "4i", 0.3534, 0, 0.971], ["N", "4i", 0.3786, 0, 0.5331], ["N", "4i", 0.3968, 0, 0.127]], "relaxed_in": "r²SCAN", "starting_structure": "a calculated one from the Alexandria database"}, "values": {"refractive_index_at_long_wavelengths": 2.5, "electronic_permittivity": 6.27, "refractive_index_at_589_nm": 3.11, "refractive_index_at_589_nm_by_polarisation": {"along b": 1.99, "at 10° from a": 3.28, "at 24° from c": 3.82}, "birefringence_at_long_wavelengths": 1.383, "birefringence_at_589_nm": 1.827, "abbe_number": null, "onset_of_direct_absorption_at_1_per_μm_eV": 2.04, "onset_above_band_gap_eV": 0.14, "onset_of_direct_absorption_at_10_per_μm_eV": 2.82, "direct_absorption_at_589_nm_per_μm": 7.4, "efficiency_of_an_ideal_solar_cell_0.5_μm_thick_by_direct_absorption_percent": 20.1}, "ground_state": {"method": "r²SCAN", "program": "dft", "energy_above_hull_meV_per_atom": 0, "magnetic_order": "antiferromagnetic"}, "notes_on_the_results": {"notes": ["Every transition is moved up by 1.45 eV, which makes the least direct gap 2.00 eV, as in HSE06. The band gap in HSE06 is 1.90 eV, and without phonons nothing is absorbed between the two.", "The transition across r²SCAN's least direct gap is forbidden or nearly so: its Kane energy 2|p|²/m is under 0.01 eV. The first transition at that point whose mean Kane energy is 1 eV or more lies 1.05 eV higher.", "Some polarisation reaches 1 per μm at 2.03 eV, and at 2.15 eV all of them do, a spread of 0.12 eV. The first polarisation lies at 13° from a and the last at 42° from c, 89° apart.", "Up to 9 eV, the mean ε₂, smoothed, has 6 peaks, of which the lowest in energy and the most prominent are 1.7 at 2.2 eV, 9.3 at 3.4 eV, 12 at 4.2 eV and 6.1 at 6.5 eV.", "Light of 589 nm lies above the direct gap, so the index there is the real part of a complex one, which we haven't tested and which can change fast with the wavelength. The mean index rises by 0.1158 from 656 to 486 nm, for an Abbe number of 18.0, which doesn't count, since the crystal absorbs at or near those wavelengths.", "Sunlight (AM1.5G) offers 16.9 mA/cm² above the band gap of 1.90 eV, of which a film 500 nm thick on a mirror, with no reflection at its front, absorbs 13.7 by direct transitions. With only the radiative loss of a perfect absorber with that gap, a film's efficiency would be 20.1%. That is as uncertain as the absorption near the edge.", "The shift exceeds the gap that it corrects, so the strength of the absorption near the edge is uncertain. Where that absorption is strong, the index is uncertain too, even at long wavelengths. In a magnet one shift for all transitions is crude, and those within an ion's own shell, which colour many such crystals, are missing. Its magnetic order, with its orbitals, has less symmetry than the given structure, and so adds to any difference between polarisations. Domains, or warmth, would average that part out.", "The remaining notes are on the crystal's structure and ground state.", "Without a U, the gap in r²SCAN of a compound with moments on an open d shell can be several times too narrow."]}, "run_times": {"this_property": ["HSE06 single point with band energies (20 atoms, 24 k-points, bands at 5 k-points, spin-polarised): 62 s on 16 vCPUs (AMD EPYC).", "r²SCAN single point with independent-particle optics, 2 runs (20 atoms, 140 k-points, spin-polarised): 68 s (1 k-point for the optics, 67 empty bands) and 21 min (108 empty bands) on 16 vCPUs (AMD EPYC).", "Together these used 6.2 vCPU-hours."]}}